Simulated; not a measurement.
{"formula": "GeSiS4", "space_group": "I-4", "property": "surface energy and band edges", "of": {"face": "(1 1 0)", "terminations": ["Ge, with S at 0.14 Å beneath it as cut", "S, with SiS2 at 1.84 Å beneath it as cut"]}, "method": {"name": "r²SCAN on a slab, with HSE06 for the band edges that are marked so", "program": "dft", "known_error": "In our tests on ten faces, ionisation energies were on average 0.4 eV off in HSE06 and 0.8 in r²SCAN, and up to 1.1 and 1.7 too low (MgO), and seven faces' affinities 0.3 and 0.4 eV off on average, and up to 0.9 and 1.2; the surface energy is untested."}, "notes": ["The band edges are the crystal's own, and leave out the face's states in the gap, which either side may hold.", "The cut breaks 5.7 Ge–S (2.23 Å) bonds per nm², for the two new faces together.", "The slab's two sides differ, so its energy and stress are their means, and any pair of numbers is in the order of the terminations.", "The slab is bare and stoichiometric. A learned potential (PET-OMat) chose its cut and starting positions, from which r²SCAN relaxed it, with its middle held. A reconstruction may have been missed.", "The remaining notes are on the crystal's structure and ground state.", "The gap in r²SCAN is typically 20 to 30% too narrow, by our tests."], "caution": "Some of these results are doubtful; see the notes after them.", "structure": {"cell": {"a": 5.616, "c": 8.853}, "sites": [["Ge", "2a", 0, 0, 0], ["Si", "2c", 0, 0.5, 0.25], ["S", "8g", 0.223, 0.2591, 0.1288]], "relaxed_in": "r²SCAN", "starting_structure": "a calculated one from the Alexandria database", "slab": {"atoms": 36, "thickness_A": 23.8, "surface_cell": {"a": 5.95, "b": 5.95, "gamma": 96.2}}}, "values": {"mean_surface_energy_J_per_m2": 0.6, "ionisation_energy_eV": [6.16, 7.08], "electron_affinity_eV": [3.37, 4.29], "ionisation_energy_hse06_eV": [6.55, 7.57], "electron_affinity_hse06_eV": [2.97, 3.99], "filled_surface_states_above_valence_top_eV": 1.08, "empty_surface_states_below_conduction_bottom_eV": 0.35, "mean_tensile_surface_stress_averaged_over_directions_N_per_m": 0.1, "outer_atoms_move_out_from_slab_middle_A": [{"Ge": 0.12}, {"S": -0.13}]}, "ground_state": {"method": "r²SCAN", "program": "dft", "energy_above_hull_meV_per_atom": 9, "magnetic_order": "none"}, "notes_on_the_results": {"notes": ["Relaxing forms new S–S bonds of 2.18 Å.", "It moves S atoms by up to 1.2 Å, so the values are of a face that has rearranged, and may no longer end as it was cut.", "The face's states suggest that broken Ge–S bonds are left dangling, and a face that rebonds can have a far lower energy and other band edges.", "Another cut of this face gives 0.55 J/m²."]}, "run_times": {"this_property": ["The learned potential PET-OMat, first guess at the structure, which DFT may not use (6 atoms): 8 s on 4 vCPUs (AMD EPYC).", "The learned potential PET-OMat, screening and relaxations of candidate slabs, 3 runs (at most 128 atoms): from 57 s (1 face) to 3.3 min (13 faces) on 16 vCPUs, summing to 5.4 min.", "r²SCAN single point, 17 runs: from 11 s (48 atoms, 4 k-points, cell with vacuum) to 2.9 min (60 atoms, 60 k-points, cell with vacuum) on 16 vCPUs (AMD EPYC), summing to 13 min.", "r²SCAN single point, 8 runs: from 7 s (6 atoms, 112 k-points) to 50 s (48 atoms, 9 k-points, cell with vacuum) on 4 vCPUs, summing to 2.8 min.", "r²SCAN relaxation in a fixed cell, 2 runs (cell with vacuum): 56 s (24 atoms, 9 k-points, 9 steps) and 2.6 min (48 atoms, 6 k-points, 7 steps) on 4 vCPUs (Intel Xeon).", "r²SCAN relaxation in a fixed cell, 6 runs (cell with vacuum): from 26 s (36 atoms, 9 k-points, 4 steps) to 75 s (72 atoms, 9 k-points, 8 steps) on 16 vCPUs (AMD EPYC), summing to 4.9 min.", "r²SCAN single point with band energies, 4 runs (cell with vacuum): from 61 s (36 atoms, 16 k-points, bands at 38 k-points) to 92 s (60 atoms, 15 k-points, bands at 22 k-points) on 16 vCPUs (AMD EPYC), summing to 5.3 min.", "r²SCAN single point with band energies (6 atoms, 4×4×4 k-mesh, bands at 1 k-point): 5 s on 4 vCPUs (AMD EPYC).", "HSE06 single point with band energies (6 atoms, 4×4×4 k-mesh, bands at 2 k-points): 12 s on 16 vCPUs (Intel Xeon).", "HSE06 single point, 4 runs (cell with vacuum): from 3.6 min (24 atoms, 9 k-points) to 17 min (48 atoms, 4 k-points) on 16 vCPUs (AMD EPYC), summing to 32 min.", "Together these used 17 vCPU-hours.", "These runs were for 5 cuts of its faces together."]}}